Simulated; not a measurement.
{"formula": "Ba2TeF2", "space_group": "I4/mmm", "property": "refractive index and optical absorption", "method": {"name": "r²SCAN+rVV10 by independent particles, moved to HSE06's gap, without excitons, local fields, phonons or spin–orbit coupling", "program": "dft", "known_error": "In our tests on 54 crystals with direct gaps over 1.2 eV, it missed the refractive index measured below the gap by 3% on average, while Abbe numbers were about a quarter too high, and absorption near the edge was often only half the measured."}, "notes": ["If p, d or f levels of Te form a band edge, spin–orbit coupling mixes them, which can shrink the spread between polarisations.", "The onsets share the error of HSE06's gap. In our tests on 150 semiconductors to which it gave 1 to 4 eV, HSE06 missed the measured gap by 0.3 eV on average, and was up to about 1 eV too narrow in ionic ones.", "Coordinates of k are in the reciprocal axes of the conventional cell.", "The remaining notes are on the crystal's structure and ground state.", "The gap in r²SCAN+rVV10 is typically 20 to 30% too narrow, by our tests.", "With spin–orbit coupling a gap in r²SCAN+rVV10 is usually too narrow, so it needn't be nearer the real one than the gap without."], "caution": "Some of these results are doubtful; see the notes after them.", "values": {"refractive_index_at_long_wavelengths": 2.07, "electronic_permittivity": 4.28, "refractive_index_at_589_nm": 2.17, "refractive_index_at_589_nm_by_polarisation": {"across c": 2.2, "along c": 2.09}, "birefringence_at_long_wavelengths": 0.083, "birefringence_at_589_nm": 0.116, "abbe_number": 15, "onset_of_direct_absorption_at_1_per_μm_eV": 3.26, "onset_above_band_gap_eV": 0.06, "onset_of_direct_absorption_at_10_per_μm_eV": 3.91, "direct_absorption_at_589_nm_per_μm": 0, "efficiency_of_an_ideal_solar_cell_0.5_μm_thick_by_direct_absorption_percent": 2.4}, "structure": {"cell": {"a": 4.364, "c": 13.847}, "sites": [["Ba", "4e", 0, 0, 0.3568], ["Te", "2a", 0, 0, 0], ["F", "4d", 0, 0.5, 0.25]], "relaxed_in": "r²SCAN+rVV10", "starting_structure": "a calculated one from the Alexandria database"}, "ground_state": {"method": "r²SCAN+rVV10", "program": "dft", "energy_above_hull_meV_per_atom": 0, "magnetic_order": "none"}, "notes_on_the_results": {"notes": ["Every transition is moved up by 0.52 eV, which makes the least direct gap 3.22 eV, as in HSE06. The band gap in HSE06 is 3.20 eV, and without phonons nothing is absorbed between the two.", "The transition across r²SCAN+rVV10's least direct gap, at the zone-boundary point k = (0, 0, 1), is allowed: its Kane energy 2|p|²/m is 1.16 eV, as a mean over polarisations (1.7 across c and 0.00 along c). That is summed over the 2 transitions within about 0.03 eV of the lowest.", "Some polarisation reaches 1 per μm at 3.24 eV, and at 4.44 eV all of them do, a spread of 1.20 eV. By axis, it is first reached at 3.24 eV across c and 4.44 eV along c.", "Up to 10 eV, the mean ε₂, smoothed, has peaks of 5.3 at 5.0 eV and 9.8 at 6.2 eV.", "Sunlight (AM1.5G) offers 1.1 mA/cm² above the band gap of 3.20 eV, of which a film 500 nm thick on a mirror, with no reflection at its front, absorbs 0.9. With only the radiative loss of a perfect absorber with that gap, a film's efficiency would be 2.4%.", "Spin–orbit coupling, which is left out, narrows the least direct gap by 0.28 eV, and may move the onsets by as much."]}, "run_times": {"this_property": ["HSE06 single point with band energies (5 atoms, 64 k-points, bands at 2 k-points): 10 s on 16 vCPUs (AMD EPYC).", "r²SCAN+rVV10 single point with independent-particle optics, 2 runs (5 atoms, 147 k-points): 11 s (1 k-point for the optics, 22 empty bands) and 91 s (35 empty bands) on 4 vCPUs (AMD EPYC).", "Together these used 9.5 vCPU-minutes."]}}